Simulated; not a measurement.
{"formula": "Ba2VO2F5", "space_group": "P-1", "property": "Seebeck coefficient against doping and temperature", "of": {"carriers": "holes"}, "method": {"name": "Boltzmann equation at a constant relaxation time, on HSE06's bands with spin–orbit coupling, as our own script fitted them to its levels and r²SCAN's", "program": "The DFT code and BoltzTraP2 26.3.1", "known_error": "In our only tests with gaps over 1 eV in r²SCAN, on three oxides and TiCoSb, whose gaps reach 2.2 eV, it fell short of all 14 measured coefficients, typically by a third."}, "notes": ["BoltzTraP2 interpolated the bands from 82 k-points that symmetry leaves distinct, and misses further points near the edges by about 1 meV.", "Each mass is that of one parabolic band with as many holes and the same conductivity or Seebeck coefficient.", "The values without an axis are for grains of all orientations side by side. In so low a symmetry the axes are the conductivity's principal ones, which are found anew at each doping and temperature.", "While one sign of carrier conducts, the coefficient depends on how the relaxation time changes with energy, and not on its length. The second set of values has scattering in proportion to the density of states, which in doped crystals missed measurements by more, nearly always falling short, and sometimes had the wrong sign.", "Doping only moves the Fermi level in the static crystal's bands, which is crude at 10²¹ per cm³. Phonon drag and polarons are left out, and whether the crystal can be so doped or so heated isn't calculated.", "The remaining notes are on the crystal's structure and ground state.", "In our tests on thirteen oxides of pentavalent V, the gap in r²SCAN was from 13% narrower than the measured one to 30% wider, and more often wider."], "caution": "Some of these results are doubtful; see the notes after them.", "values": {"net_doping_per_cm3": [1e+18, 1e+19, 1e+20, 1e+21], "seebeck_coefficient_microvolt_per_K": {"300 K": [747, 549, 349, 142], "600 K": [781, 582, 384, 181], "900 K": [803, 605, 406, 205]}, "seebeck_coefficient_with_scattering_by_density_of_states_microvolt_per_K": {"300 K": [744, 545, 347, 148], "600 K": [794, 596, 397, 198], "900 K": [818, 619, 421, 221]}, "seebeck_coefficient_by_axis_microvolt_per_K": {"best conducting": {"300 K": [748, 550, 350, 143], "600 K": [782, 583, 385, 183], "900 K": [804, 606, 407, 207]}, "second": {"300 K": [736, 537, 338, 129], "600 K": [769, 570, 371, 168], "900 K": [791, 592, 394, 194]}, "third": {"300 K": [760, 562, 362, 155], "600 K": [790, 592, 393, 190], "900 K": [812, 614, 416, 213]}}, "conductivity_over_relaxation_time_1e18_per_ohm_m_s": {"300 K": [0.00095, 0.0095, 0.094, 0.79], "600 K": [0.00051, 0.0051, 0.051, 0.45], "900 K": [0.00037, 0.0037, 0.037, 0.33]}, "conductivity_over_relaxation_time_by_axis_1e18_per_ohm_m_s": {"best conducting": {"300 K": [0.002, 0.02, 0.2, 1.7], "600 K": [0.0011, 0.011, 0.11, 0.96], "900 K": [0.00079, 0.0079, 0.079, 0.72]}, "second": {"300 K": [0.00052, 0.0051, 0.05, 0.41], "600 K": [0.00025, 0.0025, 0.025, 0.21], "900 K": [0.00017, 0.0017, 0.017, 0.15]}, "third": {"300 K": [0.00032, 0.0032, 0.032, 0.28], "600 K": [0.00019, 0.0019, 0.019, 0.17], "900 K": [0.00014, 0.0014, 0.014, 0.13]}}, "fermi_level_below_the_valence_band_top_eV": {"300 K": [-0.19, -0.14, -0.07, -0.01], "600 K": [-0.42, -0.3, -0.18, -0.06], "900 K": [-0.65, -0.48, -0.3, -0.11]}, "conductivity_mass_in_electron_masses": {"300 K": [30, 30, 30, 36], "600 K": [55, 55, 56, 63], "900 K": [76, 76, 77, 84]}, "seebeck_mass_in_electron_masses": {"300 K": [7.1, 7.1, 7.0, 5.6], "600 K": [4.6, 4.6, 4.6, 4.1], "900 K": [3.7, 3.7, 3.6, 3.4]}, "highest_power_factor_over_relaxation_time_1e10_W_per_m_K2_s": {"300 K": 1.9, "600 K": 1.5, "900 K": 1.4}, "doping_at_that_power_factor_per_cm3": {"300 K": 5e+20, "600 K": 8e+20, "900 K": 1e+21}, "seebeck_coefficient_at_that_power_factor_microvolt_per_K": {"300 K": 203, "600 K": 202, "900 K": 205}, "gap_of_these_bands_eV": 5.11}, "structure": {"cell": {"a": 5.795, "b": 7.632, "c": 8.71, "alpha": 102.15, "beta": 108.24, "gamma": 110.48}, "sites": [["Ba", "2i", 0.0319, 0.2392, 0.3918], ["Ba", "2i", 0.2757, 0.7771, 0.2295], ["V", "2i", 0.3956, 0.3067, 0.0931], ["O", "2i", 0.0908, 0.2559, 0.0853], ["O", "2i", 0.4941, 0.1649, 0.1848], ["F", "2i", 0.175, 0.6044, 0.4291], ["F", "2i", 0.2562, 0.0159, 0.4925], ["F", "2i", 0.2674, 0.1506, 0.8584], ["F", "2i", 0.2933, 0.5371, 0.9526], ["F", "2i", 0.4393, 0.4556, 0.7142]], "relaxed_in": "r²SCAN", "starting_structure": "a guess, made by putting other elements into another crystal's structure, and relaxing or resizing it with learned potentials"}, "ground_state": {"method": "r²SCAN", "program": "dft", "energy_above_hull_meV_per_atom": 0, "magnetic_order": "none"}, "notes_on_the_results": {"notes": ["The holes are so heavy that they may hop rather than move in bands, which the calculation assumes.", "The bands are r²SCAN's, corrected by a fit to HSE06's own levels at 40 k-points. Near the edges the fit misses a point that is left out of it by about 2 meV, on average.", "The bands have a gap of 5.11 eV, against a gap of 3.71 eV in r²SCAN with spin–orbit coupling.", "Within 0.3 eV of their top, the valence bands have maxima at Γ (one valley) and at the zone-boundary point k = (0.5, 0, 0) (one valley, 0.14 eV lower). Here k is in the reciprocal axes of the conventional cell. Valleys with a barrier of under 15 meV between them count as one.", "The highest power factor is sought among the dopings of 10¹⁷ to 10²¹ per cm³ that give the coefficient the carriers' own sign, and leave the Fermi level within 0.5 eV of the gap. At 900 K it is still rising at one of those limits."]}, "run_times": {"this_property": ["r²SCAN+SOC single point with band energies, 4 runs (20 atoms, 36 k-points): from 18 s (bands at 10 k-points) to 53 s (bands at 82 k-points) on 16 vCPUs (AMD EPYC), summing to 2.1 min.", "Gaussian-process model of a hybrid's correction to the bands, 3 runs: 1 to 2 s each on 4 vCPUs (AMD EPYC), summing to 5 s.", "HSE06+SOC single point with band energies, 3 runs (20 atoms, 18 k-points, light settings): from 76 s to 88 s (both of those: bands at 9 k-points) on 32 vCPUs, summing to 4.1 min.", "BoltzTraP2, band interpolation and Boltzmann transport (20 atoms, 17 bands, 82 irreducible k-points): 5 s on 4 vCPUs (AMD EPYC).", "BoltzTraP2, band interpolation and search for valleys (20 atoms, 17 bands, 82 irreducible k-points): 3 s on 4 vCPUs (AMD EPYC).", "Together these used 2.8 vCPU-hours."]}}